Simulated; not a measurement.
{"formula": "Sr3HfV2O9", "space_group": "C2", "property": "altermagnetism and spin splitting", "method": {"name": "r²SCAN+U (U = 1 eV on V)", "program": "dft", "known_error": "Its classing of a given order agreed with a second analysis for all 137 antiferromagnets in our tests, so it is as sure as the calculated order and structure."}, "notes": ["These values belong to the calculated collinear order, which may well not be the real one, and another order would have others.", "The values leave out spin–orbit coupling.", "The remaining notes are on the crystal's structure and ground state.", "r²SCAN+U can choose the wrong magnetic order, or give one to a crystal that really has none.", "A U can give moments to a compound with one d electron that really has none, as it does the metal SrVO₃, and VO₂, whose ions really pair.", "With a U, an order of the d orbitals can distort a crystal far more than it really does."], "values": {"is_altermagnet": false, "largest_spin_moment_within_a_sphere_μB": 0.75, "best_other_order_less_best_altermagnet_meV_per_magnetic_atom": -26}, "structure": {"cell": {"a": 9.714, "b": 5.549, "c": 6.838, "beta": 90.98}, "sites": [["Sr", "2a", 0, 0, 0], ["Sr", "4c", 0.1658, 0.5008, 0.3278], ["Hf", "2b", 0, 0.0014, 0.5], ["V", "4c", 0.1664, 0.5032, 0.8401], ["O", "2a", 0, 0.4882, 0], ["O", "4c", 0.0863, 0.7483, 0.6791], ["O", "4c", 0.0892, 0.2658, 0.6732], ["O", "4c", 0.1697, 0.0034, 0.3262], ["O", "4c", 0.2499, 0.718, 0.0044]], "relaxed_in": "r²SCAN+U (U = 1 eV on V)", "starting_structure": "a calculated one from the Alexandria database"}, "ground_state": {"method": "r²SCAN+U", "program": "dft", "energy_above_hull_meV_per_atom": 19, "magnetic_order": "antiferromagnetic"}, "notes_on_the_results": {"notes": ["In the calculated order, spins are parallel out to 3.87 Å, and opposed in all of the V–V pairs at 3.93 Å and in none at 5.55 Å. The real crystal's pattern can be another.", "It isn't an altermagnet, since a translation takes one spin's atoms to the other's, which makes the two spins' bands the same at every k-point. Of the orders that were searched, the best altermagnet lies 26 meV per V higher. That compares the best order of each sort on the structure and k-points of the search's rougher runs, and so leaves out what each gains by relaxing.", "The remaining notes are on the crystal's structure and ground state.", "The crystal's relaxation began in space group P-3m1 with 15 atoms in the primitive cell, and didn't keep that symmetry."]}}